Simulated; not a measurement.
{"formula": "Al2O3", "space_group": "R-3c", "property": "surface energy and band edges", "of": {"face": "(0 1 -1 2)", "termination": "O, with Al at 0.36 Å beneath it as cut"}, "method": {"name": "r²SCAN on a slab, with HSE06 for the band edges that are marked so", "program": "dft", "known_error": "In our tests on ten faces, ionisation energies were on average 0.4 eV off in HSE06 and 0.8 in r²SCAN, and up to 1.1 and 1.7 too low (MgO), and seven faces' affinities 0.3 and 0.4 eV off on average, and up to 0.9 and 1.2; the surface energy is untested."}, "notes": ["The band edges are the crystal's own, and leave out the face's states in the gap.", "The cut breaks 16.4 Al–O (1.86 Å) bonds per nm², for the two new faces together.", "The slab is bare and stoichiometric. A learned potential (PET-OMat) chose its cut and starting positions, from which r²SCAN relaxed it, with its middle held. A reconstruction may have been missed.", "The remaining notes are on the crystal's structure and ground state.", "The gap in r²SCAN is typically 20 to 30% too narrow, by our tests."], "caution": "Some of these results are doubtful; see the notes after them.", "values": {"surface_energy_J_per_m2": 1.94, "ionisation_energy_eV": 7.28, "electron_affinity_eV": 0.14, "ionisation_energy_hse06_eV": 8.0, "electron_affinity_hse06_eV": -0.1, "gap_at_face_eV": 4.93, "filled_surface_states_above_valence_top_eV": 0.71, "empty_surface_states_below_conduction_bottom_eV": 1.5, "tensile_surface_stress_averaged_over_directions_N_per_m": 0.7, "outer_atoms_move_out_from_slab_middle_A": {"O": -0.05}}, "measured": ["Measured on Al2O3 (amorphous): electron affinity 3 eV.", "Measured on Al2O3 (phase not stated): electron affinity 1.92 eV.", "Measured on Al2O3 (R-3c): mean surface energy 1 J/m² (from equilibrium with liquid nickel, sessile drop)."], "structure": {"cell": {"a": 4.759, "c": 12.995}, "sites": [["Al", "12c", 0, 0, 0.1481], ["O", "18e", 0.3064, 0, 0.25]], "relaxed_in": "r²SCAN", "starting_structure": "a measured one from the Crystallography Open Database", "slab": {"atoms": 50, "thickness_A": 17.4, "surface_cell": {"a": 4.76, "b": 5.13, "gamma": 90.0}}}, "ground_state": {"method": "r²SCAN", "program": "dft", "energy_above_hull_meV_per_atom": 0, "magnetic_order": "none"}, "notes_on_the_results": {"notes": ["The gap is wider than any in our tests, so the band edges may be off by more than in those."]}, "run_times": {"this_property": ["The learned potential PET-OMat, first guess at the structure, which DFT may not use (10 atoms): 11 s on 4 vCPUs (AMD EPYC).", "The learned potential PET-OMat, screening and relaxations of candidate slabs, 3 runs (at most 128 atoms): from 61 s (1 face) to 5.0 min (13 faces) on 16 vCPUs, summing to 7.3 min.", "r²SCAN relaxation in a fixed cell, 6 runs (16 k-points, cell with vacuum): from 20 s (30 atoms, 5 steps) to 2.1 min (50 atoms, 8 steps) on 16 vCPUs, summing to 5.5 min.", "r²SCAN single point, 8 runs: from 3 s (10 atoms, 140 k-points) to 20 s (30 atoms, 25 k-points, cell with vacuum) on 4 vCPUs, summing to 84 s.", "r²SCAN single point, 4 runs (cell with vacuum): from 7 s to 37 s (both of those: 50 atoms, 20 k-points) on 16 vCPUs, summing to 61 s.", "r²SCAN single point with band energies, 3 runs (50 atoms, cell with vacuum): from 15 s (20 k-points, bands at 28 k-points) to 56 s (20 k-points, bands at 38 k-points) on 16 vCPUs (AMD EPYC), summing to 94 s.", "r²SCAN single point with band energies, 2 runs (10 atoms, bands at 1 k-point): 5 s (4×4×4 k-mesh) and 5 s (108 k-points) on 4 vCPUs (Intel Xeon).", "HSE06 single point with band energies (10 atoms, 4×4×4 k-mesh, bands at 1 k-point): 11 s on 16 vCPUs (Intel Xeon).", "HSE06 single point, 3 runs (30 atoms, 9 k-points, cell with vacuum): 30 s to 2.5 min each on 16 vCPUs, summing to 3.8 min.", "Together these used 5.3 vCPU-hours.", "These runs were for 3 cuts of its faces together."]}}